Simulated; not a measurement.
{"formula": "AgAuZn5", "space_group": "P4/mmm", "property": "Mössbauer parameters", "of": {"nucleus": "197Au"}, "method": {"name": "r²SCAN", "program": "dft", "known_error": "Those of linear gold(I) were 11 to 38% too small, and those of square-planar gold(III) up to 1.9 mm/s off, most of all where the measured one is near zero."}, "notes": ["Spin–orbit coupling is left out, which can move the gradients at and beside Au. In our tests it moved some heavy elements' by next to nothing, and Bi's in Bi₂Se₃ by over half.", "The line was fitted to shifts from −1.47 to +2.45 mm/s, so one outside that range may be further off."], "values": {"sites": {"Au": {"isomer_shift_mm_per_s": null, "quadrupole_splitting_mm_per_s": -1.33, "Vzz_1e21_V_per_m2": -12.6, "asymmetry": 0, "Vzz_axis": "along c"}}}, "structure": {"cell": {"a": 3.878, "c": 7.504}, "sites": [["Ag", "1a", 0, 0, 0], ["Au", "1d", 0.5, 0.5, 0.5], ["Zn", "1c", 0.5, 0.5, 0], ["Zn", "4i", 0, 0.5, 0.2661]], "relaxed_in": "r²SCAN", "starting_structure": "a calculated one from the Alexandria database"}, "ground_state": {"method": "r²SCAN", "program": "dft", "energy_above_hull_meV_per_atom": 68, "magnetic_order": "none"}, "notes_on_the_results": {"notes": ["The parameters are for atoms at rest. Velocities are for the γ ray of 77.3 keV. The splitting has the sign of eQVzz, for the ground level's tabulated quadrupole moment Q of +547 mb (Stone, IAEA, INDC(NDS)-0833, 2021).", "At Au the isomer shift comes out as +3.97 mm/s.", "By Löwdin's projections in the DFT code, Au's d orbitals hold 9.78 electrons, and dxy + dx²−y² − (dxz + dyz)/2 − dz² is +0.04, with z along the axis of Vzz. These counts move charge from anions to cations, so they compare only between sites with like neighbours, and to about 0.03 electron. A positive imbalance makes Vzz more positive, but uneven p orbitals, which aren't counted, often outweigh it.", "The isomer shift is against a source in Pt, from the density at the nucleus by a straight line that is fitted to the measured shifts of 12 sites. It misses those by nearly a fifth of their range, so the shift isn't given as a value."]}, "run_times": {"this_property": ["r²SCAN single point with electric field gradients (7 atoms, 3,584 k-points): 30 s on 4 vCPUs (Intel Xeon).", "r²SCAN single point with electric field gradients on a coarser k-mesh as a check (7 atoms, 1,536 k-points): 34 s on 4 vCPUs (Intel Xeon).", "r²SCAN single point (7 atoms, 810 k-points): 33 s on 4 vCPUs (Intel Xeon).", "Together these used 6.5 vCPU-minutes."]}}